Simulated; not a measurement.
{"formula": "Ga2Al2As2O9", "space_group": "Pbam", "property": "point defect", "of": {"defect": "Ga on As's site"}, "method": {"name": "HSE06 supercell at one k-point, with the atoms held where r²SCAN left them after a search in PBEsol, and corrected for its size", "program": "VASP 6.6.1, with our DFT code for the band gap and the permittivities, and pydefect 0.10.1 for the correction"}, "notes": ["Charges from 0 to −2 were calculated, in a supercell of 60 atoms whose images lie 9.6 Å apart. There, at one mean-value k-point, away from Γ, VASP relaxed eight defect structures with PBEsol, and then, with r²SCAN, the best at each charge that the defect held. A relaxation stops, often at its first step in the second functional, once it is predicted to gain under 4 meV more in the first or 8 meV in the second, and that gain is counted. One that runs out of steps may have up to 50 meV left. The size correction (after Kumagai and Oba) uses a static permittivity of 10.0 to 11.3 by axis.", "Only the nearest neighbours are listed, so longer bonds may be left out.", "The remaining notes are on the crystal's structure and ground state.", "The gap in r²SCAN is typically 20 to 30% too narrow, by our tests."], "caution": "Some of these results are doubtful; see the notes after them.", "values": {"host_band_gap_eV": 5.0, "stable_charges": [0, -1, -2], "further_charges_may_be_stable": true, "transition_levels": [{"charges": "0/-1", "above_valence_band_eV": 3.46, "below_conduction_band_eV": 1.54}, {"charges": "-1/-2", "above_valence_band_eV": 4.23, "below_conduction_band_eV": 0.77}]}, "structure": {"cell": {"a": 7.787, "b": 7.935, "c": 5.645}, "sites": [["Ga", "4g", 0.1559, 0.3376, 0], ["Al", "4e", 0, 0, 0.245], ["As", "4h", 0.1892, 0.6851, 0.5], ["O", "2c", 0, 0.5, 0], ["O", "4g", 0.1177, 0.8988, 0], ["O", "4h", 0.1354, 0.9082, 0.5], ["O", "8i", 0.1501, 0.1942, 0.2664]], "relaxed_in": "r²SCAN", "starting_structure": "a guess, made by putting other elements into another crystal's structure, and relaxing or resizing it with learned potentials"}, "ground_state": {"method": "r²SCAN", "program": "our DFT code", "energy_above_hull_meV_per_atom": 0, "magnetic_order": "none"}, "notes_on_the_results": {"notes": ["VASP then ran HSE06 on three of the defect's structures and on the perfect cell, with the atoms held. Those are the states that were stable in r²SCAN or might become so, and the hybrid hasn't tested any other charge. The valence-band top is the perfect cell's highest level, moved by r²SCAN's step from its k-point to the true top, and the gap of 5.0 eV is HSE06's by our DFT code.", "As the Fermi level rises through the gap, the defect's charge goes from 0 to −1, then −2. (0/−1) lies 3.46 eV above the valence-band top and 1.54 eV below the conduction-band bottom. (−1/−2) lies 4.23 eV above the valence-band top and 0.77 eV below the conduction-band bottom. No positive state was found to be stable in the gap.", "Counting from the valence-band top, the study from r²SCAN's energies, in the same gap, has (0/−1) at 3.23 eV; (−1/−2) at 4.14 eV.", "At a charge of −2, it has 3 O at 2.05 to 2.10 Å, where As had 3 O at 1.82 Å. At a charge of −1, with one unpaired electron and 61% of the atoms' spin on one Ga, it has 3 O at 1.90 Å, where As had 3 O at 1.82 Å. At a charge of 0, it has 3 O at 1.78 Å, where As had 3 O at 1.82 Å, and lies 0.5 Å off the site.", "No run was made at a positive charge, since the search stops where PBEsol shows no level of the defect's own for more holes, so such a state isn't ruled out.", "HSE06 often makes so wide a gap too narrow, by a few tenths of an eV or, in the widest, by over 2 eV, so levels may lie further from one edge or both than is given, and one just inside the true gap may be missed."], "on_the_method": {"known_error": "This sort of defect wasn't checked systematically, but donors' levels deeper than 0.1 eV were 0.3 eV from measured ones on average, and anion vacancies' 0.5 eV."}}, "run_times": {"this_property": ["Our DFT code, r²SCAN single point (30 atoms, 24 k-points): 20 s on 4 vCPUs (Intel Xeon).", "Our DFT code, HSE06 single point with band energies (30 atoms, 16 k-points, bands at 2 k-points): 2.4 min on 16 vCPUs (Intel Xeon).", "Our DFT code, r²SCAN single point with band energies (30 atoms, 54 k-points, bands at 4 k-points): 34 s on 4 vCPUs (Intel Xeon).", "Our DFT code, r²SCAN DFPT Γ-point phonons, permittivity and Born charges with their ground state (30 atoms, 24 k-points, further k-points of its own for the field's response): 80 s on 16 vCPUs (Intel Xeon).", "pydefect, finite-size charge corrections, 9 runs: 2 to 3 s each on 4 vCPUs, summing to 21 s.", "Its runs, timed or not, include those on the perfect crystal, and the semilocal search for the defect's structures."]}}